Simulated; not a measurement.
{"material": "amorphous SiO₂/largely crystalline HfO₂ with an oxide layer of 75% Ge and 25% Ti", "family": "dipole layers between amorphous silica and largely crystalline hafnia", "design": {"dopant": "Ge", "codopant": "Ti", "share": 25}, "added_cations_1e14_per_cm2": {"Ge": 5.44, "Ti": 1.81}, "method": "Learned potentials made this structure. NEP89 quenched the two films, and PET-MAD relaxed them, and then, with every mass set to 25 u, melted the middle of the stack at 5000 K, held it at 3200 K for 4.5 ps, cooled it to 1400 K in 9 ps and then to 100 K, and relaxed it. r²SCAN at 500 eV (PAW, Γ point, dipole correction) then relaxed it for up to 12 steps, towards 0.12 eV/Å. Atoms tagged 0 stayed where the potentials put them, and those tagged 2 moved as one body. The undoped stacks' and crystalline oxides' values were calculated beforehand in the DFT code, with the same PAW files. A threshold shift is the vacuum step of a blank, which is the same stack with a layer of HfO₂, less this stack's.", "check_against_measurements": "This method missed its check: for six elements, differences between mean shifts were 0.32 V off, where 0.25 was allowed and predicting no change gives 0.44. That supports a large change's direction, and not its size. The other quantities are unchecked. No measured shift was compared for Ge. Measured with Ti alone, in other stacks: about +0.25 V for 1 nm of its oxide (Maeng et al., Applied Physics Letters 96, 082905, 2010).", "limits": "There is no silicon channel, gate metal or fixed charge, and the layer was put at the interface by hand. The potentials have no explicit long-range electrostatics. PET-MAD's energies favour large dipoles more than r²SCAN's do, so it probably exaggerates differences between layers. The slab's free faces can set its gap. The melt's height is fixed by an assumed volume for each oxide, which the added thickness mostly repeats.", "note": "This is one small glass. Its step scatters from glass to glass by 0.6 to 1.2 V, depending on the layer, so only the mean of many is a prediction. A state's shares are as the DFT code divides it among the atoms, and another division would give other shares.", "zero_of_the_shifts": "The blank only adds HfO₂ to HfO₂, which should shift nothing, yet its vacuum step lies 0.26 ± 0.05 V from that of the stack with no layer, for an unknown cause. So the zero of these shifts is unsure by about that much, and those from the blank were mostly more negative than the measured ones. This layer's mean shift is negative from the blank and positive from the stack with no layer, so the calculation doesn't show which way it moves a threshold.", "threshold_shift_of_all_cells_V": {"mean": -0.03, "standard_error": 0.064, "cells": 124, "mean_from_the_stack_with_no_layer": 0.237}, "r2SCAN": {"vacuum_step_hafnia_less_silica_eV": -1.271, "slab_gap_eV": 3.516, "highest_filled_state_shares": {"O": 0.94, "Si": 0.0, "Hf": 0.04, "Ge": 0.0, "Ti": 0.02}, "lowest_empty_state_shares": {"O": 0.27, "Si": 0.0, "Hf": 0.13, "Ge": 0.02, "Ti": 0.57}, "threshold_shift_V": 0.523, "largest_force_left_eV_per_angstrom": 0.895, "dopants": {"Ge": {"effective_coordination_number": 4.06, "oxygen_bond_angstrom": 1.767, "share_of_its_oxygens_on_Si": 0.04, "share_of_its_oxygens_on_Hf": 0.74}, "Ti": {"effective_coordination_number": 3.68, "oxygen_bond_angstrom": 1.828, "share_of_its_oxygens_on_Si": 0.0, "share_of_its_oxygens_on_Hf": 0.56}}, "Si_O_Si_bridges": 47, "oxygens_on_one_Si": 2, "O_O_bonds": 0}, "structure_from_the_learned_potentials": {"cell_angstrom": [10.5, 10.5, 29.0], "elements": "O Si Si O Si Si O O O O O O O O Si Si O Si O O Si O Si O O O O O O O O O Si Si Si Si O Si O O O O O O O O O Si Si Si O O Si O Si Si Si O O Si O Si O O O O O O O O Si O O O O Hf O Hf Hf O O Hf O O Hf O O O O O O O O O Hf O O O O Hf Hf O Hf Hf Hf O O Hf O Hf O O Hf Hf Hf O Hf O Hf Hf O Hf O O O O O O O O O O O O Hf O O Hf O O Hf Hf O O O O O O Ge O O Ge Ge O O Ge O O O O Ge O Ti O O Ge O Ti", "tags": "001111010100100111101010100001111000001110011111100001000101111000001001212112212111211222221112121212211222212222211212111111122121111222211212111111111111111111111111", "positions_angstrom": [[3.792, 8.636, 7.743], [7.759, 6.128, 6.01], [9.8, 1.117, 9.498], [5.404, 9.545, 12.376], [0.082, 8.676, 9.027], [2.073, 9.388, 11.236], [2.529, 9.743, 5.814], [4.017, 5.324, 9.936], [0.84, 8.974, 7.618], [9.669, 7.346, 9.075], [9.82, 1.981, 8.146], [0.315, 0.647, 6.126], [1.178, 8.546, 10.196], [5.934, 2.507, 5.72], [5.158, 8.145, 8.485], [5.789, 0.568, 11.964], [8.018, 3.471, 11.897], [3.196, 1.085, 9.213], [4.577, 1.586, 12.334], [5.305, 6.587, 8.102], [0.784, 1.454, 11.994], [7.894, 6.068, 7.621], [4.796, 5.389, 11.364], [7.062, 10.428, 5.674], [6.511, 3.075, 9.718], [6.581, 5.103, 5.562], [7.075, 1.338, 7.872], [5.059, 8.904, 5.437], [7.426, 7.683, 5.601], [5.462, 8.27, 10.09], [2.516, 8.394, 12.424], [6.068, 0.588, 10.37], [7.421, 4.141, 10.548], [0.003, 4.905, 6.149], [1.467, 10.311, 6.899], [2.9, 5.617, 5.943], [6.392, 8.9, 7.742], [5.436, 4.038, 6.028], [4.07, 4.14, 12.13], [4.865, 6.833, 12.137], [8.566, 1.439, 10.478], [0.161, 3.307, 5.996], [8.515, 2.015, 5.823], [6.376, 5.242, 11.056], [1.126, 10.371, 12.21], [0.597, 1.58, 10.378], [3.199, 2.418, 10.183], [8.408, 1.916, 12.031], [6.093, 1.617, 9.116], [7.073, 1.446, 6.254], [10.377, 5.223, 7.748], [4.625, 1.343, 8.452], [3.629, 8.592, 6.108], [8.645, 4.878, 9.774], [6.535, 8.962, 6.103], [9.963, 1.967, 6.526], [4.356, 5.309, 8.367], [2.01, 2.401, 12.468], [9.2, 5.596, 5.428], [3.478, 2.656, 11.778], [3.057, 10.329, 10.302], [5.817, 8.111, 11.701], [9.707, 10.023, 9.267], [1.372, 5.433, 5.475], [4.016, 4.548, 5.356], [2.956, 5.472, 7.569], [5.168, 4.098, 7.643], [2.117, 0.875, 7.973], [9.868, 1.743, 12.749], [3.246, 7.139, 5.536], [9.157, 5.873, 8.601], [5.47, 0.252, 15.591], [4.174, 7.441, 23.644], [1.399, 7.1, 15.462], [0.676, 10.256, 23.599], [6.195, 0.075, 19.615], [2.484, 8.407, 17.932], [0.676, 3.636, 22.109], [4.176, 8.887, 22.122], [3.512, 5.635, 17.419], [5.928, 5.051, 21.627], [2.429, 4.972, 19.363], [7.612, 4.201, 19.856], [7.571, 9.049, 20.028], [4.175, 3.635, 22.111], [8.846, 6.7, 19.198], [10.24, 8.434, 17.285], [5.927, 10.301, 21.637], [0.675, 5.001, 23.584], [7.673, 10.255, 23.598], [7.678, 5.002, 23.584], [2.426, 5.05, 21.628], [4.271, 3.697, 19.756], [7.593, 1.325, 20.202], [2.315, 10.164, 19.479], [7.673, 2.197, 23.64], [7.396, 7.944, 12.219], [7.673, 7.442, 23.642], [9.028, 4.949, 17.041], [5.924, 6.297, 23.214], [9.384, 8.534, 19.25], [4.173, 2.195, 23.642], [0.676, 8.889, 22.124], [2.785, 3.897, 16.062], [9.758, 2.99, 16.252], [2.426, 2.521, 21.827], [9.426, 7.774, 21.832], [7.675, 8.888, 22.123], [9.424, 10.301, 21.642], [4.309, 7.658, 18.492], [5.924, 7.774, 21.831], [2.424, 10.302, 21.64], [9.424, 6.296, 23.214], [9.424, 1.054, 23.223], [2.425, 6.297, 23.214], [0.269, 1.117, 16.186], [9.43, 4.86, 19.132], [0.675, 2.198, 23.638], [9.495, 1.374, 19.643], [5.924, 1.05, 23.221], [3.965, 5.077, 14.962], [9.228, 10.104, 16.225], [8.721, 3.806, 14.741], [2.407, 3.305, 18.096], [0.663, 4.139, 20.024], [4.188, 1.028, 19.611], [9.517, 2.833, 18.299], [9.424, 2.522, 21.828], [4.179, 10.253, 23.596], [5.579, 9.244, 18.048], [4.176, 5.001, 23.584], [4.082, 9.003, 20.016], [0.885, 3.978, 15.82], [4.9, 7.774, 16.016], [1.143, 8.376, 13.916], [9.426, 5.05, 21.626], [5.923, 2.522, 21.828], [7.674, 3.636, 22.109], [2.426, 7.776, 21.832], [7.98, 6.712, 14.653], [5.796, 5.04, 19.566], [2.425, 1.052, 23.222], [5.908, 6.338, 18.091], [0.675, 7.442, 23.643], [9.582, 9.142, 14.376], [6.45, 4.782, 15.934], [10.25, 7.305, 12.826], [7.191, 1.058, 12.692], [3.801, 2.223, 18.4], [0.963, 1.054, 19.759], [2.836, 2.081, 15.252], [5.894, 9.205, 16.317], [8.703, 7.765, 13.436], [4.739, 2.87, 17.023], [0.722, 8.872, 20.001], [1.197, 7.418, 17.158], [1.012, 6.087, 18.33], [9.144, 10.417, 18.306], [6.439, 1.207, 17.911], [4.035, 6.261, 19.914], [8.099, 5.214, 15.53], [8.171, 1.41, 15.944], [4.986, 5.886, 16.165], [2.793, 0.674, 17.612], [7.585, 9.026, 16.152], [2.02, 0.765, 15.994], [1.896, 9.785, 15.136], [6.288, 1.728, 16.32]]}, "structure_after_r2SCAN": {"cell_angstrom": [10.5, 10.5, 29.0], "elements": "O Si Si O Si Si O O O O O O O O Si Si O Si O O Si O Si O O O O O O O O O Si Si Si Si O Si O O O O O O O O O Si Si Si O O Si O Si Si Si O O Si O Si O O O O O O O O Si O O O O Hf O Hf Hf O O Hf O O Hf O O O O O O O O O Hf O O O O Hf Hf O Hf Hf Hf O O Hf O Hf O O Hf Hf Hf O Hf O Hf Hf O Hf O O O O O O O O O O O O Hf O O Hf O O Hf Hf O O O O O O Ge O O Ge Ge O O Ge O O O O Ge O Ti O O Ge O Ti", "tags": "001111010100100111101010100001111000001110011111100001000101111000001001212112212111211222221112121212211222212222211212111111122121111222211212111111111111111111111111", "positions_angstrom": [[3.792, 8.636, 7.743], [7.759, 6.128, 6.01], [9.8, 1.124, 9.494], [5.276, 9.58, 12.374], [0.114, 8.653, 9.03], [2.048, 9.402, 11.179], [2.529, 9.743, 5.814], [4.005, 5.308, 9.926], [0.84, 8.974, 7.618], [9.67, 7.348, 9.067], [9.82, 1.981, 8.146], [0.315, 0.647, 6.126], [1.281, 8.465, 10.121], [5.934, 2.507, 5.72], [5.158, 8.145, 8.485], [5.754, 0.574, 11.941], [8.018, 3.446, 11.855], [3.192, 1.11, 9.2], [4.589, 1.644, 12.295], [5.305, 6.587, 8.102], [0.73, 1.478, 11.938], [7.894, 6.068, 7.621], [4.735, 5.389, 11.373], [7.062, 10.428, 5.674], [6.49, 3.082, 9.717], [6.581, 5.103, 5.562], [7.075, 1.338, 7.872], [5.059, 8.904, 5.437], [7.426, 7.683, 5.601], [5.295, 8.33, 10.072], [2.451, 8.519, 12.459], [6.049, 0.576, 10.352], [7.385, 4.159, 10.554], [0.003, 4.905, 6.149], [1.467, 10.311, 6.899], [2.9, 5.617, 5.943], [6.392, 8.9, 7.742], [5.436, 4.038, 6.028], [3.994, 4.156, 12.139], [4.729, 6.854, 12.097], [8.54, 1.39, 10.454], [0.161, 3.307, 5.996], [8.515, 2.015, 5.823], [6.323, 5.223, 11.11], [0.941, 10.356, 12.015], [0.557, 1.711, 10.345], [3.186, 2.455, 10.148], [8.379, 1.89, 11.992], [6.09, 1.621, 9.112], [7.073, 1.446, 6.254], [10.377, 5.223, 7.748], [4.625, 1.343, 8.452], [3.629, 8.592, 6.108], [8.603, 4.906, 9.779], [6.535, 8.962, 6.103], [9.963, 1.967, 6.526], [4.356, 5.309, 8.367], [2.008, 2.325, 12.436], [9.2, 5.596, 5.428], [3.45, 2.67, 11.747], [3.038, 10.381, 10.308], [5.639, 8.151, 11.658], [9.791, 10.022, 9.318], [1.372, 5.433, 5.475], [4.016, 4.548, 5.356], [2.956, 5.472, 7.569], [5.168, 4.098, 7.643], [2.117, 0.875, 7.973], [9.838, 1.784, 12.737], [3.246, 7.139, 5.536], [9.157, 5.873, 8.601], [4.459, 0.53, 15.232], [3.106, 7.673, 23.284], [0.674, 7.352, 15.256], [-0.391, 10.487, 23.239], [5.086, 0.237, 19.252], [1.42, 8.736, 17.67], [-0.392, 3.867, 21.749], [3.109, 9.119, 21.762], [2.335, 6.048, 17.087], [4.86, 5.282, 21.267], [1.378, 5.256, 19.054], [6.528, 4.405, 19.534], [6.514, 9.24, 19.681], [3.107, 3.866, 21.751], [7.729, 6.883, 18.832], [9.202, 8.604, 16.961], [4.86, 10.532, 21.277], [-0.393, 5.232, 23.224], [6.606, 10.486, 23.238], [6.61, 5.234, 23.224], [1.358, 5.281, 21.268], [3.196, 3.973, 19.434], [6.487, 1.509, 19.864], [1.27, 10.468, 19.144], [6.605, 2.429, 23.28], [7.223, 7.963, 12.0], [6.605, 7.673, 23.282], [7.858, 5.082, 16.786], [4.857, 6.529, 22.854], [8.326, 8.697, 18.93], [3.106, 2.427, 23.282], [-0.392, 9.12, 21.764], [1.458, 4.463, 15.757], [8.582, 3.121, 15.998], [1.358, 2.752, 21.466], [8.358, 8.006, 21.472], [6.608, 9.12, 21.763], [8.356, 10.532, 21.282], [3.249, 7.913, 18.128], [4.857, 8.006, 21.471], [1.357, 10.533, 21.279], [8.357, 6.527, 22.854], [8.356, 1.285, 22.863], [1.357, 6.528, 22.854], [-0.732, 1.316, 15.893], [8.354, 5.054, 18.833], [-0.392, 2.429, 23.278], [8.377, 1.501, 19.332], [4.857, 1.281, 22.861], [2.849, 5.368, 14.628], [8.25, 10.234, 15.875], [7.322, 3.854, 14.598], [1.432, 3.65, 17.711], [-0.372, 4.37, 19.668], [3.198, 1.345, 19.266], [8.422, 3.009, 18.035], [8.357, 2.754, 21.468], [3.112, 10.485, 23.236], [4.613, 9.401, 17.636], [3.109, 5.232, 23.224], [3.103, 9.3, 19.645], [-0.418, 4.252, 15.398], [3.733, 8.132, 15.595], [0.861, 8.646, 13.725], [8.358, 5.281, 21.266], [4.856, 2.753, 21.468], [6.606, 3.868, 21.749], [1.358, 8.007, 21.472], [8.091, 6.806, 14.457], [4.738, 5.269, 19.184], [1.358, 1.283, 22.862], [4.781, 6.507, 17.644], [-0.392, 7.673, 23.283], [9.038, 9.395, 14.154], [5.53, 5.846, 15.129], [10.047, 7.696, 12.527], [7.17, 1.019, 12.652], [2.836, 2.549, 18.026], [-0.112, 1.293, 19.416], [1.794, 2.612, 15.145], [4.884, 9.455, 15.891], [8.486, 7.956, 13.223], [4.022, 3.208, 16.857], [-0.343, 9.115, 19.659], [0.201, 7.67, 16.898], [-0.079, 6.33, 18.031], [8.086, 10.56, 17.961], [5.502, 1.268, 17.548], [3.026, 6.536, 19.579], [7.231, 5.524, 15.181], [7.197, 1.52, 15.653], [3.905, 6.268, 15.734], [1.822, 1.041, 17.322], [6.566, 9.199, 15.588], [1.038, 1.178, 15.723], [1.273, 10.232, 14.836], [5.335, 1.933, 16.025]]}, "run_times": ["melt and quench of 2 cells with the learned potential PET-MAD, 64 runs (168 atoms): 2,478 to 6,967 s each on 4 vCPUs (AMD EPYC, Intel Xeon).", "r²SCAN relaxation, 127 runs (168 atoms): 91 to 1,007 s each on 16 vCPUs (AMD EPYC, Intel Xeon).", "HSE06 single point, 4 runs (168 atoms): 656 to 1,028 s each on 16 vCPUs (AMD EPYC, Intel Xeon)."]}